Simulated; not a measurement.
{"formula": "Ca2Rh2In3Sn", "space_group": "Cm", "property": "plasma frequency and Fermi velocity", "method": {"name": "r²SCAN", "program": "The DFT code and BoltzTraP2 26.3.1", "known_error": "In our tests on 28 metals, its plasma frequencies missed the measured ones by 13% in the median and were mostly too high, most of all in the magnets Fe and FeSn, at 1.7 and 2.6 times the measured."}, "notes": ["BoltzTraP2 interpolated the bands from 2360 irreducible k-points. The sums over the Fermi surface are at 300 K, without spin–orbit coupling. The plasma frequency is Drude's, unscreened. All electrons are taken to have one mean free path λ, which isn't calculated. Correlations that make electrons heavier are left out."], "structure": {"cell": {"a": 10.519, "b": 4.392, "c": 7.697, "beta": 90.32}, "sites": [["Ca", "2a", 0, 0, 0], ["Ca", "2a", 0.1293, 0, 0.5017], ["Rh", "2a", 0.2767, 0, 0.992], ["Rh", "2a", 0.8491, 0, 0.5044], ["In", "2a", 0.415, 0, 0.2988], ["In", "2a", 0.4202, 0, 0.6946], ["In", "2a", 0.7129, 0, 0.1995], ["Sn", "2a", 0.7135, 0, 0.8026]], "relaxed_in": "r²SCAN", "starting_structure": "a calculated one from the Open Quantum Materials Database"}, "values": {"plasma_frequency_eV": 4.47, "rms_fermi_velocity_1e5_m_per_s": 5.98, "resistivity_times_mean_free_path_1e-16_ohm_m2": 15.4, "lowest_plasma_frequency_eV": 3.42, "highest_plasma_frequency_eV": 4.99, "resistivity_times_mean_free_path_along_best_axis_1e-16_ohm_m2": 12.5, "resistivity_times_mean_free_path_along_worst_axis_1e-16_ohm_m2": 24.6}, "ground_state": {"method": "r²SCAN", "program": "dft", "energy_above_hull_meV_per_atom": 0, "magnetic_order": "none"}, "notes_on_the_results": {"notes": ["The plasma frequency is 4.99 eV at 3° from the normal to the ab plane, 4.84 along b and 3.42 at 3° from a, with a root mean square of 4.47. On their own k-mesh, these sums have 0.48 states per eV and atom at the Fermi level.", "The resistivity times λ is 12.5 × 10⁻¹⁶ Ω m² along b, 13.5 at 3° from the normal to the ab plane and 24.6 at 3° from a, with a harmonic mean of 15.4."]}, "run_times": {"this_property": ["r²SCAN single point with band energies, 8 runs (8 atoms, 240 k-points): from 16 s (bands at 124 k-points) to 45 s (bands at 1,180 k-points) on 16 vCPUs (AMD EPYC), summing to 4.2 min.", "BoltzTraP2, band interpolation and Boltzmann transport, 4 runs (8 atoms, 6 bands): from 5 s (124 irreducible k-points) to 29 s (2,360 irreducible k-points) on 4 vCPUs (AMD EPYC), summing to 45 s.", "Together these used 69 vCPU-minutes."]}}